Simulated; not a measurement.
{"formula": "Li3PaU2Se6", "space_group": "C2/m", "property": "magnetic ground state among collinear orders", "method": {"name": "r²SCAN", "program": "dft", "known_error": "On compounds of Ce, Yb and the actinides in our tests, it told rightly whether a magnet has a net moment or is an antiferromagnet in 29 of 41, and gave moments to 30 of 43 that have no magnetic order. Its competing phases and elements may have used any of our builds. Put on one zero, their energies agreed within 0.13 meV per atom in nine of ten, but about one magnetic run in fifty ended in another state."}, "notes": ["The moments are spins alone, and a site's is that within a sphere whose radius is about 0.4 of its atom's shortest bond.", "A label such as Se1 counts that element's sites, in the structure's order.", "The values with spin–orbit coupling rest on a further run, with no atom moved and the spins started along c. All the others leave it out. A small change in an actinide's spin doesn't show that the coupling matters little.", "Few compounds of Pa have been made, so a missing competing phase is likelier than usual.", "A partly filled 5f shell has several states in r²SCAN, and a calculation can end in one that is up to 0.1 eV per atom above the lowest, with another gap and another ranking of the magnetic orders.", "The moments on protactinium and uranium are the spins alone, without the orbital moment, which opposes the spin and is usually as large or larger. The real moments on protactinium and uranium, and their order, may be quite different, or they may vanish.", "r²SCAN puts the filled 5f levels of protactinium and uranium too high and the empty ones too low, which can close a gap.", "r²SCAN can give a metal moments that are too large, or that the real one lacks, and can choose the wrong order."], "caution": "Some of these results are doubtful; see the notes after them.", "structure": {"cell": {"a": 7.046, "b": 12.209, "c": 7.069, "beta": 109.42}, "sites": [["Li", "2a", 0, 0, 0], ["Li", "4g", 0, 0.3331, 0], ["Pa", "2d", 0, 0.5, 0.5], ["U", "4h", 0, 0.167, 0.5], ["Se", "4i", 0.2578, 0, 0.7607], ["Se", "8j", 0.2481, 0.1643, 0.2377]], "relaxed_in": "r²SCAN", "starting_structure": "a calculated one from the Alexandria database"}, "values": {"magnetic_order": "antiferromagnetic", "kind_of_order_is_decided_in_this_method": true, "net_moment_μB_per_formula_unit": 0.0, "site_moments_μB": {"Pa": [1.23, -1.23], "U": [2.62, -2.62], "Se1": [0.03, -0.03], "Se2": [0.03, -0.03]}, "with_spin_orbit": {"sizes_of_spin_moments_μB": {"Pa": 1.11, "U": 2.48}}, "without_it_on_the_same_k_points": {"sizes_of_spin_moments_μB": {"Pa": 1.2, "U": 2.61}}, "list_of_orders": [{"order": "the ground state's order (spins opposed in none of the U–U pairs at 4.07 Å, none at 7.05 Å and all at 7.07 Å)", "energy_meV_per_magnetic_atom": -6.7}, {"order": "parallel spins", "energy_meV_per_magnetic_atom": 0}, {"order": "spins opposed in 1/3 of the U–U pairs at 4.07 Å, 2/3 at 7.05 Å and 1/8 at 7.07 Å", "energy_meV_per_magnetic_atom": 35}, {"order": "spins opposed in 1/3 of the U–U pairs at 4.07 Å, 2/3 at 7.05 Å and all at 7.07 Å", "energy_meV_per_magnetic_atom": 47}, {"order": "spins opposed in all of the U–U pairs at 4.07 Å, none at 7.05 Å and half at 7.07 Å", "energy_meV_per_magnetic_atom": 75}]}, "ground_state": {"method": "r²SCAN", "program": "dft", "energy_above_hull_meV_per_atom": 25}, "notes_on_the_results": {"notes": ["By their coarse meshes of k-points, the list's energies can be several meV off.", "Spins are parallel out to 7.05 Å, and opposed in all of the U–U pairs at 7.07 Å and in all of the Pa–Pa pairs at 7.07 Å. The spins form alternating (001) layers, 6.7 Å apart.", "This is the lowest state found from 17 collinear starts. The list's distances and energies, per Pa or U atom, are from rougher runs with fewer k-points, on the structure relaxed from parallel spins. With the full k-points, and relaxed only where that promised a gain, this state lies 6.4 meV per Pa or U atom below parallel spins. Relaxing this order promised next to no gain, so its structure is the one to which the parallel start relaxed. The list leaves out further states, from +58 up."]}}